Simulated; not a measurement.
{"formula": "La2WO6", "space_group": "Pmn2_1", "property": "point defect", "of": {"defect": "F on O's site", "site": ["O", "2a", 0, 0.0077, 0.5414]}, "method": {"name": "HSE06 supercell at one k-point, with the atoms held where r²SCAN left them after a search in PBEsol, and corrected for its size", "program": "VASP 6.6.1, with our DFT code for the band gap and the permittivities, and pydefect 0.10.1 for the correction", "known_error": "Twenty donors' levels were 0.13 eV from measured ones on average, but the eight deeper than 0.1 eV were 0.3 off and the worst 1.2."}, "notes": ["Only the nearest neighbours are listed, so longer bonds may be left out.", "In such a compound of W, HSE06's gap may be too wide as well as too narrow, and the levels' depths err with it.", "The remaining notes are on the crystal's structure and ground state.", "A real form can lie above another if it is made at high pressure or temperature. DFT can also misrank two forms, as r²SCAN puts rutile above anatase, and hcp Co above bcc.", "In a wide-gap oxide of Ti, V, Nb, Ta, Mo or W, the gap in r²SCAN is typically 0 to 15% below the measured edge of absorption, by our tests."], "caution": "Some of these results are doubtful; see the notes after them.", "values": {"host_band_gap_eV": 4.34, "stable_charges": [1, 0], "further_charges_may_be_stable": true, "transition_levels": [{"charges": "+1/0", "above_valence_band_eV": 3.75, "below_conduction_band_eV": 0.59}]}, "structure": {"cell": {"a": 16.578, "b": 8.89, "c": 5.529}, "sites": [["La", "2a", 0, 0.0371, 0], ["La", "2a", 0, 0.7106, 0.4158], ["La", "4b", 0.1598, 0.0059, 0.5065], ["La", "4b", 0.1811, 0.3411, 0.0371], ["W", "2a", 0, 0.2492, 0.5205], ["W", "4b", 0.1682, 0.7299, 0.989], ["O", "2a", 0, 0.0077, 0.5414], ["O", "2a", 0, 0.4482, 0.5373], ["O", "4b", 0.0794, 0.2117, 0.2743], ["O", "4b", 0.0837, 0.2139, 0.7565], ["O", "4b", 0.0957, 0.874, 0.17], ["O", "4b", 0.0996, 0.7709, 0.7283], ["O", "4b", 0.1108, 0.5828, 0.1494], ["O", "4b", 0.2296, 0.572, 0.8593], ["O", "4b", 0.2416, 0.798, 0.231], ["O", "4b", 0.2449, 0.8608, 0.7701]], "relaxed_in": "r²SCAN", "starting_structure": "a measured one from the Crystallography Open Database"}, "ground_state": {"method": "r²SCAN", "program": "our DFT code", "energy_above_hull_meV_per_atom": 7, "magnetic_order": "none"}, "notes_on_the_results": {"notes": ["Charges from +1 to −1 were calculated, in a supercell of 108 atoms whose images lie 10.5 Å apart. There, at one mean-value k-point, away from Γ, VASP relaxed ten defect structures with PBEsol, and then, with r²SCAN, the best at each charge that the defect held. A relaxation stops, often at its first step in the second functional, once it is predicted to gain under 4 meV more in the first or 8 meV in the second, and that gain is counted. One that runs out of steps may have up to 50 meV left. The size correction (after Kumagai and Oba) uses a static permittivity of 18 to 25 by axis. Of three sites it is on the one that is lowest at a charge of +1, by 0.55 and 0.83 eV in PBEsol. Its other charges were started only there, and on another site its levels may differ. Of the ten sites that O has, only three were calculated.", "VASP then ran HSE06 on two of the defect's structures and on the perfect cell, with the atoms held. Those are the states that were stable in r²SCAN or might become so, and the hybrid hasn't tested any other charge. The valence-band top is the perfect cell's highest level, moved by r²SCAN's step from its k-point to the true top, and the gap of 4.3 eV is HSE06's by our DFT code. These values leave out spin–orbit coupling, which narrows the ground state's gap by 0.04 eV.", "As the Fermi level rises through the gap, the defect's charge goes from +1 to 0. (+1/0) lies 3.75 eV above the valence-band top and 0.59 eV below the conduction-band bottom. No negative state was found to be stable in the gap (but no starting structure put a second electron into the first one's distortion).", "Counting from the valence-band top, the study from r²SCAN's energies, in the same gap, has (+1/0) at 3.52 eV. That study's energy at a charge of 0 isn't plain r²SCAN's, whose self-interaction tends to spread a carrier. The trapped electron's energy is taken from its orbital, as calculated in the same structure without that carrier.", "At a charge of +1, it has 1 W at 2.36 Å, 8 O at 2.59 to 2.75 Å and 5 La at 2.68 to 3.12 Å, where O had 1 W at 2.15 Å, 5 La at 2.55 to 3.00 Å and 8 O at 2.59 to 2.87 Å. At a charge of 0, with one unpaired electron and 83% of the atoms' spin on one W, it has 1 W at 2.41 Å, 8 O at 2.62 to 2.76 Å and 5 La at 2.68 to 3.03 Å, where O had 1 W at 2.15 Å, 5 La at 2.55 to 3.00 Å and 8 O at 2.59 to 2.87 Å.", "With self-interaction taken out, the study in r²SCAN traps an electron 0.82 eV from the conduction-band bottom, at a charge of 0. Methods can differ by half an eV or more on such a carrier, even on one structure.", "At a charge of −1 the extra electrons spread widely from each of the search's usual starting structures that settled in PBEsol, whose conduction band lies too low. So four distorted starting structures were relaxed again at a k-point where that band lies 0.17 eV higher. None gave a settled structure with those electrons localised in the gap. A DX centre isn't ruled out.", "The remaining notes are on the crystal's structure and ground state.", "The crystal lies 7 meV per atom above another structure of this formula, one from the Materials Project in space group P2_12_12_1."]}, "run_times": {"this_property": ["Our DFT code, r²SCAN single point (54 atoms, 12 k-points): 43 s on 4 vCPUs (AMD EPYC).", "Our DFT code, HSE06 single point with band energies (54 atoms, 8 k-points, bands at 2 k-points): 6.3 min on 32 vCPUs (AMD EPYC).", "Our DFT code, r²SCAN single point with band energies (54 atoms, 30 k-points, bands at 4 k-points): 30 s on 16 vCPUs (AMD EPYC).", "Our DFT code, r²SCAN DFPT Γ-point phonons, permittivity and Born charges with their ground state (54 atoms, 12 k-points, further k-points of its own for the field's response): 8.0 min on 16 vCPUs (AMD EPYC).", "pydefect, finite-size charge corrections, 13 runs: 2 to 4 s each on 4 vCPUs, summing to 31 s.", "Its runs, timed or not, include those on the perfect crystal, and the semilocal search for the defect's structures."]}}